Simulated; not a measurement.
{"formula": "HfZrCu", "space_group": "P4/mmm", "property": "Bader charges", "method": {"name": "r²SCAN, with Bader's analysis of the density", "program": "our DFT code", "known_error": "In our tests on over 100 crystals, our DFT code's and VASP's mean charges of an element differed by 0.01 e in the median, and by about 0.3 e at most, in perchlorates, where our DFT code's match a calculation with all the electrons."}, "notes": ["Sites are numbered by element in the order of the structure's list, and are given only where an element's atoms differ by 0.05 e or more.", "A Bader charge is not an oxidation state: in a salt it's usually smaller, and in an alloy it also counts how the atoms share the space.", "Our own script averages the atoms' charges, and gives any maximum of the density on a bond between two like atoms of a non-metal or metalloid to those atoms.", "Electrons between the atoms, as in an electride, count as an atom's unless the density has a maximum there.", "The values leave out spin–orbit coupling."], "caution": "Some of these results are doubtful; see the notes after them.", "values": {"mean_charges_e": {"Hf": null, "Zr": null, "Cu": -1.24}, "charges_of_unlike_sites_e": {"Cu1": -1.2, "Cu2": -1.27}, "mean_basin_volumes_Å3": {"Hf": 18.9, "Zr": 17.6, "Cu": 19.3}, "electrons_outside_the_atoms_per_formula_unit": null}, "structure": {"cell": {"a": 3.187, "c": 11.176}, "sites": [["Hf", "2g", 0, 0, 0.3475], ["Zr", "2h", 0.5, 0.5, 0.1573], ["Cu", "1a", 0, 0, 0], ["Cu", "1d", 0.5, 0.5, 0.5]], "relaxed_in": "r²SCAN", "starting_structure": "a calculated one from the Open Quantum Materials Database"}, "ground_state": {"method": "r²SCAN", "program": "our DFT code", "energy_above_hull_meV_per_atom": 0, "magnetic_order": "none"}, "notes_on_the_results": {"notes": ["The density has maxima away from the nuclei, whose 0.21 electrons per formula unit belong to no atom.", "Some are so faint that a small change of the density could remove them. Hf has +0.60 e with them and about +0.50 without and Zr has +0.84 e with them and about +0.74 without, so these charges are not settled."]}, "run_times": {"this_property": ["Our DFT code, r²SCAN single point with Bader charges (6 atoms, 726 k-points): 37 s on 4 vCPUs (AMD EPYC)."]}}